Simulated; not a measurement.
{"formula": "Ba2CuAu4Ge3", "space_group": "P-4m2", "property": "relaxed structure and formation energy", "method": {"name": "r²SCAN", "program": "our DFT code", "known_error": "On alloys and other crystals with few anions or none in our tests, it missed measured formation enthalpies by 0.05 eV per atom and volumes by 1.5% on average. Its competing phases and elements may have used any of our builds. Put on one zero, their energies agreed within 0.13 meV per atom in nine of ten, but about one magnetic run in fifty ended in another state."}, "notes": ["A learned potential took the relaxation's first steps, and DFT finished it. No distortion of lower symmetry was looked for, except any that an order of spins or orbitals brings, so the crystal may be unstable against one.", "The values with spin–orbit coupling rest on a further run, with no atom moved. All the others leave it out. In our tests on six compounds, our DFT code and VASP differed by 0.01 eV per atom on average in the coupling's effect on the formation energy.", "The hull is built from a list of measured and predicted phases of these elements, in the same method. Most of those were relaxed by a learned potential and then loosely by DFT, which in a few left the potential's cell as it was.", "In our tests the cohesive energies of 22 transition metals missed by 0.4 eV per atom on average, and a compound carries its elements' errors in proportion.", "The states at the Fermi level are averaged over about 0.1 eV.", "A label such as Au1 counts that element's sites, in the structure's order.", "The formation energy is relative to bcc Ba, fcc Cu, fcc Au and diamond Ge.", "Our list of phases has no other structure of this formula, so none was compared."], "values": {"formation_energy_eV_per_atom": -0.494, "energy_above_hull_meV_per_atom": 34, "cohesive_energy_eV_per_atom": 3.82, "band_gap_eV": 0.0, "states_at_fermi_level_per_eV_per_atom": 0.41, "unenhanced_sommerfeld_coefficient_mJ_per_K2_per_mol_of_atoms": 0.96, "density_g_per_cm3": 10.0, "volume_Å3_per_atom": 22.31, "magnetic_order": "none", "formation_energy_with_spin_orbit_eV_per_atom": -0.508, "band_gap_with_spin_orbit_eV": 0.0, "states_at_fermi_level_with_spin_orbit_per_eV_per_atom": 0.4, "dimensions_of_bonding": 3, "is_polar": false, "nearest_neighbours_Å": {"Au–Ge": 2.61, "Cu–Au": 2.61, "Ba–Cu": 3.45}, "neighbours": {"Ba": "2 Cu at 3.45 Å, 6 Ge (2 at 3.45 and 4 at 3.53 Å) and 9 Au (4 at 3.52, 4 at 3.54 and 1 at 3.76 Å) [1 more Ge at 3.97 Å]", "Cu": "4 Au at 2.61 Å, 4 Ge at 3.27 Å and 4 Ba at 3.45 Å", "Au1 and Au2": "4 Ge at 2.67 Å, 4 Au at 3.27 Å and 4 Ba at 3.52 Å", "Au3": "2 Cu at 2.61 Å, 3 Ge (2 at 2.61 and 1 at 2.66 Å) and 5 Ba (4 at 3.54 and 1 at 3.76 Å)", "Ge1": "4 Au at 2.61 Å, 4 Cu at 3.27 Å and 4 Ba at 3.45 Å", "Ge2": "5 Au (1 at 2.66 and 4 at 2.67 Å) and 4 Ba at 3.53 Å [1 more Ba at 3.97 Å]"}, "lowest_mixture_of_other_formulas": [{"formula": "BaAu3Ge", "space_group": "P4/nmm", "share_of_atoms": 0.606, "formation_energy_eV_per_atom": -0.582, "structure_is_by_analogy": true}, {"formula": "Ba2AuGe3", "space_group": "Fmmm", "share_of_atoms": 0.175, "formation_energy_eV_per_atom": -0.731, "structure_is_from": "OQMD"}, {"formula": "BaCu9Ge4", "space_group": "I4/mcm", "share_of_atoms": 0.156, "formation_energy_eV_per_atom": -0.159, "structure_is_from": "the Materials Project"}, {"formula": "Ba4Au3Ge20", "space_group": "Pm-3n", "share_of_atoms": 0.063, "formation_energy_eV_per_atom": -0.365, "structure_is_from": "the Materials Project"}], "energy_above_that_mixture_meV_per_atom": 34}, "structure": {"cell": {"a": 4.631, "c": 10.401}, "sites": [["Ba", "2g", 0, 0.5, 0.2452], ["Cu", "1a", 0, 0, 0], ["Au", "1c", 0.5, 0.5, 0.5], ["Au", "1d", 0, 0, 0.5], ["Au", "2g", 0, 0.5, 0.8834], ["Ge", "1b", 0.5, 0.5, 0], ["Ge", "2g", 0, 0.5, 0.6272]], "relaxed_in": "r²SCAN", "before_relaxation": {"source": "a calculated one from the Alexandria database", "space_group": "P-4m2", "cell": {"a": 4.711, "c": 10.424}, "sites": [["Ba", "2g", 0, 0.5, 0.2454], ["Cu", "1a", 0, 0, 0], ["Au", "1c", 0.5, 0.5, 0.5], ["Au", "1d", 0, 0, 0.5], ["Au", "2g", 0, 0.5, 0.8825], ["Ge", "1b", 0.5, 0.5, 0], ["Ge", "2g", 0, 0.5, 0.6256]]}}, "notes_on_the_results": {"notes": ["No lower state came from starting with parallel or opposed spins."]}, "run_times": {"relaxation_and_ground_state": ["The learned potential PET-MAD, first guess at the structure, which DFT may not use (10 atoms): 11 s on 4 vCPUs (Intel Xeon).", "Our DFT code, r²SCAN single point, 9 runs: from 11 s (10 atoms, 144 k-points, light settings) to 49 s (20 atoms, 72 k-points, spin-polarised, light settings) on 4 vCPUs (AMD EPYC), summing to 3.8 min.", "Our DFT code, r²SCAN single point, 2 runs (20 atoms, 72 k-points, spin-polarised, light settings): 23 to 29 s each on 16 vCPUs (AMD EPYC).", "Our DFT code, r²SCAN relaxation (10 atoms, 192 k-points, 5 steps): 13 s on 16 vCPUs (AMD EPYC).", "Our DFT code, r²SCAN single point with band energies (10 atoms, 196 k-points, bands at 121 k-points): 17 s on 16 vCPUs (AMD EPYC).", "Our DFT code, r²SCAN single point with density of states (10 atoms, 147 k-points, 1,176-point k-mesh for the density of states): 19 s on 16 vCPUs (AMD EPYC).", "Our DFT code, r²SCAN+SOC single point with density of states (10 atoms, 147 k-points, 1,176-point k-mesh for the density of states): 50 s on 16 vCPUs (AMD EPYC).", "Together these used 56 vCPU-minutes."]}}